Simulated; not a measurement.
{"formula": "NbH10C4OS2Cl3", "space_group": "P1", "property": "spin–orbit splittings at the band edges", "method": {"name": "r²SCAN with spin–orbit coupling", "program": "dft", "known_error": "In our tests on 11 semiconductors with no atom heavier than tellurium, r²SCAN's split-off energies were typically 5% under the measured ones (in Carrier and Wei, arXiv:cond-mat/0403409), while its gaps are usually too narrow, and its spin splittings have had only one test against measurement (Sakano et al., arXiv:1205.3005)."}, "notes": ["The bands, and so the gap, were made self-consistent with spin–orbit coupling, with no atom moved.", "Coordinates of k are in the reciprocal axes of the conventional cell.", "The remaining notes are on the crystal's structure and ground state.", "In a crystal of molecules, the gap in r²SCAN+rVV10 was typically 35 to 45% narrower than by G₀W₀ in our tests."], "values": {"r²SCAN_gap_without_the_coupling_eV": 2.27, "r²SCAN_gap_with_the_coupling_eV": 2.27, "valence_top_at": "zone-boundary point k = (0, 0.5, −0.5)", "conduction_bottom_at": "near k = (−0.24, 0.01, 0.01)", "valence_spin_splitting_meV": 0, "valence_spin_splitting_coefficient_α_eV_Å": "under 0.05", "conduction_spin_splitting_meV": 1}, "structure": {"cell": {"a": 6.739, "b": 6.919, "c": 7.175, "alpha": 109.03, "beta": 98.81, "gamma": 113.83}, "sites": [["Nb", "1a", 0.0095, -0.0006, 0.0018], ["H", "1a", 0.1323, 0.0279, 0.5479], ["H", "1a", 0.2254, 0.8199, 0.551], ["H", "1a", 0.2152, 0.5188, 0.9097], ["H", "1a", 0.3535, 0.6584, 0.7624], ["H", "1a", 0.3883, 0.0555, 0.492], ["H", "1a", 0.4259, 0.4587, 0.8167], ["H", "1a", 0.4852, 0.577, 0.271], ["H", "1a", 0.6899, 0.4353, 0.0376], ["H", "1a", 0.7439, 0.8376, 0.4278], ["H", "1a", 0.8013, 0.482, 0.296], ["C", "1a", 0.2162, 0.9324, 0.4774], ["C", "1a", 0.375, 0.5909, 0.8771], ["C", "1a", 0.6502, 0.6984, 0.2697], ["C", "1a", 0.7794, 0.569, 0.198], ["O", "1a", 0.2776, 0.1001, 0.9802], ["S", "1a", 0.065, 0.7516, 0.2024], ["S", "1a", 0.5957, 0.8378, 0.1091], ["Cl", "1a", 0.109, 0.2961, 0.3386], ["Cl", "1a", 0.8166, 0.1261, 0.8105], ["Cl", "1a", 0.8291, 0.6146, 0.7278]], "relaxed_in": "r²SCAN+rVV10", "starting_structure": "a calculated one from the Materials Cloud three-dimensional crystals database, as copied in the data set Massive Atomic Diversity"}, "ground_state": {"method": "r²SCAN+rVV10", "program": "dft", "energy_above_hull_meV_per_atom": 48, "magnetic_order": "none"}, "notes_on_the_results": {"notes": ["Without the coupling, neither edge is a threefold level that lies clear of the other bands, so no split-off energy is given.", "Spins at the valence edge: the band's two branches lie within 1 meV of each other. Near the zone-boundary point k = (0, 0.5, −0.5) they have no splitting that is linear in k, or one with a coefficient under 0.05 eV Å. The fit gives about 0.010, which is too small to be resolved here.", "Spins at the conduction edge: the band's two branches lie 1.5 meV apart. The edge is a valley away from the k-points at which time reversal makes them meet, so it has no linear coefficient."]}, "run_times": {"this_property": ["r²SCAN single point (21 atoms, 36 k-points): 12 s on 4 vCPUs (AMD EPYC).", "r²SCAN single point (21 atoms, 150 k-points): 14 s on 16 vCPUs (AMD EPYC).", "r²SCAN single point with band energies, 2 runs (21 atoms, 36 k-points): 11 s (bands at 53 k-points) and 14 s (bands at 155 k-points) on 16 vCPUs (AMD EPYC).", "r²SCAN+SOC single point with band energies (21 atoms, 36 k-points, with a search for the band edges over many further k-points): 41 s on 16 vCPUs (AMD EPYC).", "Together these used 22 vCPU-minutes."]}}